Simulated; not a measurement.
{"formula": "Cu5AgAl6", "space_group": "P2/m", "property": "electric field gradients and quadrupole couplings", "method": {"name": "r²SCAN", "program": "dft", "known_error": "In our tests on 74 crystals, 83 quadrupole couplings of various elements lay typically 10% from the measured ones, and within 25% four times in five, though small ones can be far off."}, "notes": ["The gradients are for atoms at rest. Vzz is the tensor's principal value of largest size. A coupling is the size of eQVzz/h, for the isotope's tabulated quadrupole moment Q (Stone, IAEA, INDC(NDS)-0833, 2021). A site's number counts its element's sites in the structure's order."], "caution": "Some of these results are doubtful; see the notes after them.", "values": {"sites": {"Cu1": {"Vzz_1e21_V_per_m2": -1.22, "asymmetry": 0.4, "Vzz_axis": "towards a neighbouring Cu", "isotope": "63Cu", "quadrupole_coupling_size_MHz": 6.5, "highest_NQR_line_MHz": 3.34}, "Cu2": {"Vzz_1e21_V_per_m2": 0.57, "asymmetry": 0.06, "Vzz_axis": "towards a neighbouring Cu", "isotope": "63Cu", "quadrupole_coupling_size_MHz": 3.06, "highest_NQR_line_MHz": 1.53}, "Cu3": {"Vzz_1e21_V_per_m2": -0.68, "asymmetry": 0.75, "Vzz_axis": "along b (towards a neighbouring Cu)", "isotope": "63Cu", "quadrupole_coupling_size_MHz": 3.61, "highest_NQR_line_MHz": 1.97}, "Ag": {"Vzz_1e21_V_per_m2": -2.07, "asymmetry": 0.89}, "Al1": {"Vzz_1e21_V_per_m2": 0.3, "asymmetry": 0.07, "isotope": "27Al", "quadrupole_coupling_size_MHz": 1.08, "highest_NQR_line_MHz": 0.323}, "Al2": {"Vzz_1e21_V_per_m2": 0.46, "asymmetry": 0.59, "isotope": "27Al", "quadrupole_coupling_size_MHz": 1.62, "highest_NQR_line_MHz": 0.459}}}, "structure": {"cell": {"a": 4.529, "b": 5.548, "c": 6.664, "beta": 103.26}, "sites": [["Cu", "1a", 0, 0, 0], ["Cu", "2m", 0.2448, 0, 0.6712], ["Cu", "2n", 0.2548, 0.5, 0.6647], ["Ag", "1b", 0, 0.5, 0], ["Al", "2j", 0.5, 0.2417, 0], ["Al", "4o", 0.2441, 0.2459, 0.3442]], "relaxed_in": "r²SCAN", "starting_structure": "a calculated one from the Alexandria database"}, "ground_state": {"method": "r²SCAN", "program": "dft", "energy_above_hull_meV_per_atom": 84, "magnetic_order": "none"}, "notes_on_the_results": {"notes": ["At Cu2, a coarser mesh of k-points changes the gradient by 5%.", "By Löwdin's projections, Cu1's d orbitals hold 9.72 electrons, and dxy + dx²−y² − (dxz + dyz)/2 − dz² is 0.00, with z along the axis of Vzz; Cu2's d orbitals hold 9.71 electrons, and dxy + dx²−y² − (dxz + dyz)/2 − dz² is +0.01, with z along the axis of Vzz; Cu3's d orbitals hold 9.72 electrons, and dxy + dx²−y² − (dxz + dyz)/2 − dz² is −0.01, with z along the axis of Vzz. These counts move charge from anions to cations, so they compare only between sites with like neighbours, and to about 0.03 electron. A positive imbalance makes Vzz more positive, but uneven p orbitals, which aren't counted, often outweigh it.", "At Ag, Al1 and Al2, a coarser mesh of k-points may change the gradient by up to a quarter, or by 0.04 × 10²¹ V/m² where it is small.", "Where the asymmetry is near 1, Vzz's sign and axis say little.", "The remaining notes are on the crystal's structure and ground state.", "The crystal's relaxation moved far from the starting structure."]}, "run_times": {"this_property": ["r²SCAN single point with electric field gradients, 2 runs (12 atoms): 16 s (528 k-points) and 27 s (1,120 k-points) on 16 vCPUs (AMD EPYC).", "r²SCAN single point (12 atoms, 528 k-points): 19 s on 16 vCPUs (AMD EPYC).", "Together these used 17 vCPU-minutes."]}}